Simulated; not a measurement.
{"formula": "Cu2Al2Te3Se", "space_group": "C2", "property": "point defect", "of": {"defect": "Si on Al's site"}, "method": {"name": "r²SCAN+rVV10 supercell at one k-point, searched from several starting structures in PBEsol, corrected for its size, and set against HSE06's band edges", "program": "VASP 6.6.1, with our DFT code for the band edges and the permittivity, and pydefect 0.10.1 for the correction", "known_error": "Twenty donors' levels were 0.15 eV from measured ones on average, but the seven deeper than 0.1 eV were 0.4 off and the worst 1.4; formation energies were 0.5 eV off for Schottky and Frenkel pairs, nearly all in halides, and a like calculation of neutral oxygen vacancies was 0.8 eV off."}, "notes": ["Charges from +1 to −3 were calculated, in a supercell of 48 atoms whose images lie 11.0 Å apart. There, at one mean-value k-point, away from Γ, VASP relaxed 21 defect structures with PBEsol, and then, with r²SCAN+rVV10, the best at each charge that the defect held. A relaxation stops, often at its first step in the second functional, once it is predicted to gain under 4 meV more in the first or 8 meV in the second, and that gain is counted. One that runs out of steps may have up to 50 meV left. The size correction (after Kumagai and Oba) uses a static permittivity of 9.7 to 10.1 by axis.", "The remaining notes are on the crystal's structure and ground state.", "r²SCAN+rVV10 puts Cu's and Ag's filled d levels too high, so such a compound's gap is typically 0.6 to 1.1 eV too narrow, and can close."], "caution": "Some of these results are doubtful; see the notes after them.", "structure": {"cell": {"a": 13.076, "b": 5.901, "c": 5.909, "beta": 116.39}, "sites": [["Cu", "4c", 0.1195, 0, 0.8569], ["Al", "4c", 0.1204, 0.474, 0.3827], ["Te", "2a", 0, 0.7421, 0], ["Te", "4c", 0.2498, 0.7359, 0.7594], ["Se", "2b", 0, 0.236, 0.5]], "relaxed_in": "r²SCAN+rVV10", "starting_structure": "a calculated one from the Open Quantum Materials Database"}, "values": {"host_band_gap_eV": 2.05, "stable_charges": [1, 0, -1], "transition_levels": [{"charges": "+1/0", "above_valence_band_eV": 1.32, "below_conduction_band_eV": 0.72}, {"charges": "0/-1", "above_valence_band_eV": 1.32, "below_conduction_band_eV": 0.72}], "formation_energy_with_fermi_level_at_valence_band_top_eV": {"+1": 0.11, "0": 1.43, "-1": 2.75, "-2": 5.18, "-3": 7.28}, "formation_energy_with_fermi_level_in_mid_gap_eV": 1.13, "growth_for_these_energies": {"favours_the_defect": "most", "chemical_potentials_from_elements_at_0_K_eV": {"Si": -0.22, "Al": -1.27}, "in_equilibrium_with": ["the phases into which the crystal would decompose, in its place", "solid CuAlSe₂ from the Materials Project", "solid CuAlTe₂ from the Materials Project", "solid Cu₄Si from our own calculations", "solid CuAl₅Se₈ (structure by analogy)", "solid Cu₃SiTe₄ from Alexandria"]}, "unpaired_electrons": {"+1": 0, "0": 1, "-1": 0}, "capture_of_a_carrier": {"charge_before": 0, "captures": "hole", "zero_phonon_line_eV": 1.32, "relaxation_energy_eV": 0.3, "mean_phonon_energy_meV": 19, "huang_rhys_factor": 15.4, "classical_barrier_to_nonradiative_capture_eV": 0.89, "emission_peak_if_radiative_eV": 1.03, "emission_width_at_300_K_eV": 0.3}}, "ground_state": {"method": "r²SCAN+rVV10", "program": "our DFT code", "energy_above_hull_meV_per_atom": 13, "magnetic_order": "none"}, "notes_on_the_results": {"notes": ["Aligned by the mean electrostatic potential, HSE06's valence-band top lies 0.53 eV below r²SCAN+rVV10's, and its conduction-band bottom 0.10 eV above r²SCAN+rVV10's, whose gap is 1.42 eV with the supercell's settings. These values leave out spin–orbit coupling, which narrows the ground state's gap by 0.10 eV. Unless it is said below, a deep level stays put while those edges move, so its depth changes by that edge's shift.", "At a charge of +1, it has 1 Se at 2.36 Å and 3 Te at 2.56 Å, where Al had 1 Se at 2.43 Å and 3 Te at 2.62 Å. At a charge of 0, with one unpaired electron and 68% of the atoms' spin on one Si, one Se and two Te, it has 1 Se at 2.52 Å and 3 Te at 2.65 Å, where Al had 1 Se at 2.43 Å and 3 Te at 2.62 Å. At a charge of −1, it has 1 Se at 2.51 Å, 2 Cu at 2.62 to 2.96 Å and 2 Te at 2.68 to 2.73 Å, where Al had 1 Se at 2.43 Å and 3 Te at 2.62 Å (of which 1 Te is now 4.20 Å away), and lies 1.8 Å off the site.", "At a charge of −3 it or the atoms near it can rearrange, but the best such structure that was found misses being stable by 0.44 eV where it comes nearest: it has 1 Cu at 2.33 Å, 2 Te at 2.71 Å and 1 Al at 2.74 Å, where Al had 1 Se at 2.43 Å and 3 Te at 2.62 Å (of which 1 Te is now 3.25 Å away and 1 Se is now 3.07 Å away), and lies 0.6 Å off the site, and one Al atom has moved 1.2 Å towards the defect's site.", "These energies put the crystal 13 meV per atom above its competing phases of other formulas, which is within the functional's error, so it is taken as level with them, which narrows the chemical potentials' range or fixes them.", "At a charge of 0 the defect can capture a hole from the valence-band top, which frees 1.32 eV. The atoms then move, by 4.1 amu^½ Å in mass-weighted distance, and give 0.30 eV to phonons, so the emission peaks at 1.03 eV. Of that relaxation, 0.02 eV is the correction for the cell's size, mostly for the ions' polarisation beyond it. The motion and its forces are only those within the cell. By the forces that set off that motion, the phonons' mean energy is 19 meV, and so the Huang–Rhys factor is 15. That makes the band 0.18 eV wide at half its height in the cold, and 0.30 eV at 300 K. The two states' parabolas cross 0.89 eV up, which is the classical barrier to capture without light. Any error in HSE06's gap passes into these energies. Stiff modes rule the phonons' mean energy, so the Huang–Rhys factor is a lower bound. In our tests in GaN, this method's emission peaks were 0.15 to 0.9 eV too low.", "These further numbers aren't settled. At a charge of 0 the search for a trapped electron found one that is bound by 0.59 eV, but only 24% of it lies on its leading atom. The distortion that traps the electron costs 0.04 eV, so that its light would peak at 1.42 eV.", "The charge 0 is stable by only 0.01 eV, which is within this method's error, so it may not be stable at all. Only the nearest neighbours are listed, so longer bonds may be left out."]}, "run_times": {"this_property": ["Our DFT code, r²SCAN single point, 2 runs (8 atoms): 12 s (48 k-points) and 21 s (200 k-points) on 4 vCPUs (AMD EPYC).", "Our DFT code, r²SCAN single point with band energies, 3 runs (8 atoms): from 11 s (48 k-points, bands at 20 k-points) to 24 s (48 k-points, bands at 106 k-points) on 4 vCPUs (AMD EPYC), summing to 57 s.", "Our DFT code, HSE06 single point with band energies (8 atoms, 75 k-points, bands at 3 k-points): 2.0 min on 16 vCPUs (AMD EPYC).", "Our DFT code, r²SCAN DFPT Γ-point phonons, permittivity and Born charges with their ground state (8 atoms, 128 k-points, further k-points of its own for the field's response): 1.7 min on 16 vCPUs (AMD EPYC).", "pydefect, finite-size charge corrections, 28 runs: 2 to 3 s each on 4 vCPUs (AMD EPYC), summing to 78 s.", "Its runs, timed or not, include those on the perfect crystal, and any on an element, but not those behind its hull of competing phases."]}}